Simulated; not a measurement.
{"formula": "Cs2NaFeCl6", "space_group": "Fm-3m", "property": "altermagnetism and spin splitting", "method": {"name": "r²SCAN+U+rVV10 (U = 2.5 eV on Fe)", "program": "dft", "known_error": "Its classing of a given order agreed with a second analysis for all 137 antiferromagnets in our tests, so it is as sure as the calculated order and structure."}, "notes": ["The remaining notes are on the crystal's structure and ground state.", "In our tests on five chlorides and bromides, the gap in r²SCAN with a U was up to 1.5 eV too narrow.", "r²SCAN+U+rVV10 can choose the wrong magnetic order, or give one to a crystal that really has none."], "structure": {"cell": {"a": 10.265}, "sites": [["Cs", "8c", 0.25, 0.25, 0.25], ["Na", "4a", 0, 0, 0], ["Fe", "4b", 0.5, 0.5, 0.5], ["Cl", "24e", 0.2664, 0, 0]], "relaxed_in": "r²SCAN+U+rVV10 (U = 2.5 eV on Fe)", "starting_structure": "a measured one from the Crystallography Open Database"}, "values": {"is_altermagnet": false, "largest_spin_moment_within_a_sphere_μB": 4.09}, "measured": ["Measured: ordered moment 3.4 μB (for Fe, 1.5 K, neutron powder diffraction)."], "ground_state": {"method": "r²SCAN+U+rVV10", "program": "dft", "energy_above_hull_meV_per_atom": 0, "magnetic_order": "antiferromagnetic"}, "notes_on_the_results": {"notes": ["In the calculated order, spins are opposed in 2/3 of the Fe–Fe pairs at 7.26 Å and in none at 10.27 Å. The real crystal's pattern can be another.", "It isn't an altermagnet, since a translation takes one spin's atoms to the other's, which makes the two spins' bands the same at every k-point. None of the orders that were searched is one."]}}